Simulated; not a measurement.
{"material": "amorphous Er₂Ti₂O₇ on 4H-SiC", "family": "amorphous insulators on GaN and silicon carbide", "design": {"channel": "4H-SiC", "host": "Ti", "guest": "Er", "share": 0.5, "nitrogen": 0}, "what": "one cell of amorphous Er₂Ti₂O₇", "formula": "Er18Ti18O63", "method": "Quenched from the melt with the learned potential PET-MAD, which also gave the vibrations, and relaxed with its cell in r²SCAN (our DFT code). The gap with vibrations is from one snapshot, so its difference from the gap at rest is noisy. A gap is at Γ. It passes over one filled level for every 20 anions, and up to as many empty ones that are spread over fewer than ten atoms. The optical permittivity is from r²SCAN in VASP.", "check_against_measurements": {"summary": "Barriers for holes were compared with 18 photoemission values from three groups, mostly of simple oxides on GaN. A change of insulator within one group's values was 0.63 eV off, against 1.03 eV for predicting no change, but among the metal oxides alone it was hardly better than predicting no change. Barriers for electrons failed the same check (1.6 eV off, no better than no change), and oxynitrides, the interface's own dipole and the other properties are unchecked.", "properties": {"barrier for holes": {"bar": "missed, with an error in a change of 0.63 eV, where 0.5 was allowed and predicting no change gives 1.03", "least_change_taken_as_resolved": "0.65 eV"}}, "failed": {"barrier for electrons": "an error in a change of 1.63 eV, against a bar of 0.50 and 1.60 for predicting no change"}}, "known_limit": "Against 12 measured cases on GaN and SiC, ten of this method's conduction edges were within about 0.8 eV, as often high as low. MgO's was about 3 eV too low, and that of an oxide of Al and Ti 1.5 eV too high. So a change in the barrier for electrons between insulators was no better than predicting none. Where our DFT code holds a lanthanide's 4f shell in the core, it uses pslibrary's PAW files with an added f projector. That projector was set by agreement with VASP, so a repeat in VASP isn't wholly independent.", "caveats": ["The learned potential treated Er as Y. DFT has Er with its 4f shell in the core, so the edges leave out any 4f levels.", "By our own rule, a cell is partly crystallised if its cations' strongest Bragg peak is over half a perfect crystal's. Glassy ones have 0.15 to 0.4 of it, and some lie between.", "The hybrid's gaps of these glasses can miss those of real films by about 2 eV either way. Silica's is 9.9 eV against a measured 8.9 (Afanas'ev and Stesmans, 2000), and MgO's barriers on GaN are 2.3 eV for holes and 0.1 for electrons, against a measured 1.2 and 2.8 (Supardan and colleagues, 2019)."], "quench_ps": 13.8, "partly_crystallised": false, "density_g_cm3": 6.357, "optical_permittivity_zz": 4.309, "gap_ev": {"r2scan": 3.632, "hse06": 4.896, "dielectric_dependent_pbe0": 5.493, "dielectric_dependent_pbe0_with_vibrations": 5.287}, "cations": {"Er": {"anions_around": 7.278, "median_bond_angstrom": 2.306}, "Ti": {"anions_around": 5.222, "median_bond_angstrom": 1.888}}, "largest_force_left_ev_angstrom": 0.03, "structure_from_learned_potential": {"lattice_angstrom": [[11.0, 0.0, 0.0], [0.0, 11.0, 0.0], [0.0, 0.0, 11.0]], "sites_fractional": [["Ti", 0.7185, 0.482, 0.3021], ["Ti", 0.4106, 0.7048, 0.9262], ["O", 0.5378, 0.6291, 0.8483], ["Er", 0.6288, 0.9685, 0.0225], ["Er", 0.9251, 0.4899, 0.0973], ["O", 0.7157, 0.5089, 0.1383], ["Ti", 0.1347, 0.1261, 0.5173], ["Er", 0.0343, 0.7947, 0.5703], ["O", 0.5821, 0.373, 0.9326], ["O", 0.4521, 0.3856, 0.5856], ["Ti", 0.9265, 0.0819, 0.6633], ["O", 0.7937, 0.3016, 0.2857], ["O", 0.3435, 0.8181, 0.8287], ["Er", 0.0615, 0.1549, 0.9277], ["O", 0.9616, 0.1195, 0.2289], ["O", 0.6479, 0.898, 0.6034], ["O", 0.9665, 0.4316, 0.6549], ["Ti", 0.3398, 0.8226, 0.6333], ["O", 0.883, 0.5157, 0.312], ["O", 0.3384, 0.4548, 0.3922], ["Er", 0.4539, 0.4331, 0.7911], ["Ti", 0.3802, 0.709, 0.1875], ["O", 0.0611, 0.8578, 0.9799], ["O", 0.6467, 0.1427, 0.9186], ["O", 0.8856, 0.6717, 0.5174], ["O", 0.4539, 0.0672, 0.0384], ["O", 0.2349, 0.4201, 0.6747], ["O", 0.2897, 0.8784, 0.2126], ["Er", 0.2921, 0.9608, 0.0114], ["O", 0.2714, 0.7446, 0.0321], ["Ti", 0.4925, 0.2358, 0.9878], ["O", 0.691, 0.6358, 0.3596], ["Er", 0.7527, 0.3105, 0.864], ["O", 0.2023, 0.7321, 0.6588], ["Er", 0.6113, 0.0738, 0.7074], ["Ti", 0.8302, 0.1945, 0.1693], ["Ti", 0.1809, 0.4799, 0.3181], ["Ti", 0.4399, 0.4164, 0.2375], ["O", 0.3124, 0.5676, 0.8781], ["Er", 0.917, 0.9884, 0.3753], ["O", 0.2231, 0.6178, 0.2291], ["O", 0.4107, 0.9842, 0.671], ["Ti", 0.3391, 0.9695, 0.3448], ["Ti", 0.8628, 0.7026, 0.3446], ["Er", 0.5597, 0.1579, 0.3123], ["Ti", 0.9212, 0.8618, 0.8883], ["O", 0.9327, 0.0202, 0.8349], ["O", 0.7059, 0.0828, 0.1822], ["O", 0.4508, 0.7148, 0.3239], ["O", 0.0771, 0.5936, 0.0135], ["O", 0.356, 0.1347, 0.3129], ["O", 0.0925, 0.5268, 0.4385], ["O", 0.5081, 0.9646, 0.3458], ["O", 0.149, 0.0421, 0.3774], ["O", 0.8894, 0.949, 0.5771], ["O", 0.7597, 0.4307, 0.4958], ["Ti", 0.0891, 0.3675, 0.7411], ["Er", 0.1526, 0.7048, 0.8592], ["O", 0.5136, 0.2848, 0.1543], ["O", 0.3553, 0.3193, 0.9454], ["Ti", 0.3296, 0.1127, 0.7265], ["O", 0.9107, 0.688, 0.1766], ["O", 0.6551, 0.4071, 0.7], ["O", 0.2319, 0.0683, 0.8496], ["O", 0.1664, 0.0959, 0.078], ["O", 0.0707, 0.3936, 0.2077], ["O", 0.4598, 0.2008, 0.7724], ["O", 0.1545, 0.2992, 0.4301], ["O", 0.2908, 0.3578, 0.1968], ["O", 0.0942, 0.3609, 0.906], ["O", 0.8233, 0.5036, 0.899], ["O", 0.1113, 0.0009, 0.6188], ["O", 0.4292, 0.5445, 0.1311], ["O", 0.5039, 0.773, 0.0604], ["O", 0.7934, 0.1698, 0.7043], ["O", 0.7871, 0.8284, 0.9808], ["O", 0.012, 0.8124, 0.3597], ["Er", 0.9493, 0.3757, 0.4424], ["Er", 0.5972, 0.8047, 0.4267], ["O", 0.964, 0.1631, 0.5022], ["O", 0.7355, 0.7078, 0.7594], ["O", 0.5686, 0.3877, 0.3592], ["O", 0.5884, 0.9094, 0.8357], ["Er", 0.092, 0.7563, 0.1599], ["O", 0.4778, 0.7323, 0.613], ["Er", 0.81, 0.5527, 0.6662], ["Er", 0.6974, 0.6349, 0.9716], ["Ti", 0.6162, 0.3516, 0.5392], ["Er", 0.2333, 0.4611, 0.0316], ["O", 0.7758, 0.8526, 0.3439], ["O", 0.6123, 0.1899, 0.5157], ["O", 0.9775, 0.7576, 0.7715], ["O", 0.0602, 0.208, 0.7203], ["Er", 0.1685, 0.1979, 0.2408], ["O", 0.3056, 0.8774, 0.4819], ["O", 0.2864, 0.1919, 0.58], ["Ti", 0.2964, 0.3617, 0.5311], ["Ti", 0.6042, 0.7929, 0.7221], ["O", 0.8829, 0.2612, 0.0227]]}, "structure_after_r2scan": {"lattice_angstrom": [[11.198, -0.226, 0.15], [-0.226, 10.453, -0.121], [0.15, -0.121, 10.899]], "sites_fractional": [["Ti", 0.7231, 0.4662, 0.3071], ["Ti", 0.4072, 0.7147, 0.9139], ["O", 0.5394, 0.6379, 0.8387], ["Er", 0.6255, 0.9619, 0.0133], ["Er", 0.9299, 0.4844, 0.092], ["O", 0.7219, 0.4959, 0.1436], ["Ti", 0.1305, 0.1297, 0.5238], ["Er", 0.0554, 0.7742, 0.5522], ["O", 0.5931, 0.3965, 0.9393], ["O", 0.448, 0.4061, 0.596], ["Ti", 0.9189, 0.0696, 0.6652], ["O", 0.7584, 0.2757, 0.2933], ["O", 0.3383, 0.8233, 0.8156], ["Er", 0.0589, 0.1264, 0.9283], ["O", 0.9569, 0.123, 0.2278], ["O", 0.6494, 0.9051, 0.5961], ["O", 0.9618, 0.4265, 0.6737], ["Ti", 0.3432, 0.8115, 0.623], ["O", 0.8876, 0.495, 0.3084], ["O", 0.3376, 0.4767, 0.3977], ["Er", 0.4601, 0.436, 0.7989], ["Ti", 0.3815, 0.7207, 0.183], ["O", 0.0407, 0.8457, 0.9669], ["O", 0.6397, 0.1511, 0.9136], ["O", 0.8952, 0.6555, 0.5119], ["O", 0.46, 0.0719, 0.0442], ["O", 0.2208, 0.4282, 0.6803], ["O", 0.2975, 0.8877, 0.211], ["Er", 0.2999, 0.9715, 0.0107], ["O", 0.268, 0.7583, 0.023], ["Ti", 0.501, 0.244, 0.9955], ["O", 0.6978, 0.6305, 0.3632], ["Er", 0.7556, 0.3128, 0.8615], ["O", 0.2076, 0.714, 0.6545], ["Er", 0.6044, 0.0813, 0.7004], ["Ti", 0.8229, 0.1845, 0.1685], ["Ti", 0.1825, 0.4876, 0.3221], ["Ti", 0.4398, 0.429, 0.244], ["O", 0.3139, 0.5668, 0.8783], ["Er", 0.9293, 0.9896, 0.379], ["O", 0.2267, 0.623, 0.2187], ["O", 0.4104, 0.9873, 0.6549], ["Ti", 0.3471, 0.9741, 0.3511], ["Ti", 0.8681, 0.6981, 0.3409], ["Er", 0.5687, 0.1678, 0.3131], ["Ti", 0.8999, 0.8281, 0.8752], ["O", 0.9188, 0.9987, 0.8318], ["O", 0.6985, 0.0679, 0.1712], ["O", 0.4583, 0.7182, 0.3147], ["O", 0.0839, 0.5883, 0.0095], ["O", 0.3586, 0.1443, 0.3222], ["O", 0.0965, 0.555, 0.4418], ["O", 0.5111, 0.9702, 0.3556], ["O", 0.1404, 0.047, 0.3781], ["O", 0.8954, 0.9308, 0.5721], ["O", 0.7634, 0.4283, 0.5024], ["Ti", 0.0843, 0.3636, 0.7569], ["Er", 0.1515, 0.7045, 0.8532], ["O", 0.519, 0.2955, 0.1609], ["O", 0.3664, 0.3232, 0.9544], ["Ti", 0.3299, 0.1151, 0.7213], ["O", 0.9185, 0.6808, 0.174], ["O", 0.6554, 0.4149, 0.7079], ["O", 0.2315, 0.0678, 0.8492], ["O", 0.1629, 0.0864, 0.0817], ["O", 0.0819, 0.3972, 0.2013], ["O", 0.4585, 0.2093, 0.7688], ["O", 0.153, 0.3151, 0.4333], ["O", 0.2947, 0.3597, 0.2042], ["O", 0.0991, 0.342, 0.9212], ["O", 0.8253, 0.5141, 0.903], ["O", 0.1094, 0.9919, 0.6159], ["O", 0.4342, 0.5492, 0.123], ["O", 0.4968, 0.7881, 0.0528], ["O", 0.7894, 0.1632, 0.7059], ["O", 0.7713, 0.8105, 0.9839], ["O", 0.0183, 0.8102, 0.3517], ["Er", 0.9548, 0.394, 0.4655], ["Er", 0.6056, 0.806, 0.4211], ["O", 0.9641, 0.1682, 0.509], ["O", 0.7499, 0.7362, 0.7573], ["O", 0.5621, 0.3946, 0.3699], ["O", 0.5757, 0.9129, 0.8264], ["Er", 0.0945, 0.7601, 0.149], ["O", 0.4832, 0.7272, 0.5989], ["Er", 0.8247, 0.568, 0.6811], ["Er", 0.6754, 0.6046, 0.9861], ["Ti", 0.6128, 0.3638, 0.5461], ["Er", 0.2343, 0.4586, 0.0389], ["O", 0.7856, 0.8535, 0.3433], ["O", 0.6026, 0.1943, 0.5212], ["O", 0.9793, 0.72, 0.7574], ["O", 0.0544, 0.1968, 0.7284], ["Er", 0.1651, 0.199, 0.2441], ["O", 0.2894, 0.8678, 0.4782], ["O", 0.2829, 0.2003, 0.5812], ["Ti", 0.2975, 0.3793, 0.5375], ["Ti", 0.6076, 0.7909, 0.7156], ["O", 0.872, 0.264, 0.0236]]}, "run_times": ["r²SCAN and HSE06 on the channel's crystal in our DFT code (8 atoms): 8 s on 16 vCPUs (Intel Xeon).", "melt, quench and vibrations of the glass with PET-MAD, 6 runs (99 atoms): 1,523 to 1,860 s each on 4 vCPUs (AMD EPYC).", "r²SCAN relaxation of the glass in our DFT code, 6 runs (99 atoms): 269 to 565 s each on 16 vCPUs (Intel Xeon).", "levels of the glass in our DFT code, once with HSE06 and twice with dielectric-dependent PBE0, 6 runs (99 atoms): 310 to 851 s each on 16 vCPUs (Intel Xeon).", "melt and quench of the insulator on the channel with PET-MAD, 10 runs (279 atoms): 729 to 2,580 s each on 16 vCPUs (AMD EPYC, Intel Xeon).", "r²SCAN relaxation of the stack in our DFT code, 10 runs (375 atoms): 301 to 792 s each on 16 vCPUs (Intel Xeon)."]}